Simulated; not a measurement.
{"formula": "Ba2ZnSbN", "space_group": "P2_1/m", "property": "relaxed structure and formation energy", "method": {"name": "r²SCAN+rVV10", "program": "dft", "known_error": "On compounds with a large volume per atom in our tests, it missed measured formation enthalpies by 0.06 eV per atom and volumes by 1.7% on average. Its competing phases and elements may have used one too. Put on one zero, their energies agreed within 0.13 meV per atom in nine of ten, but about one magnetic run in fifty ended in another state."}, "notes": ["A learned potential took the relaxation's first steps, and DFT finished it. No distortion of lower symmetry was looked for, except any that an order of spins or orbitals brings, so the crystal may be unstable against one.", "The values with spin–orbit coupling rest on a further run, with no atom moved. All the others leave it out.", "The hull is built from a list of measured and predicted phases of these elements, in the same method. Most of those were relaxed by a learned potential and then loosely by DFT, which in a few left the potential's cell as it was.", "A label such as Ba1 counts that element's sites, in the structure's order.", "The formation energy is relative to bcc Ba, hcp Zn, rhombohedral Sb and N₂ molecules.", "Our list of phases has no other structure of this formula, so none was compared.", "Without spin–orbit coupling, a narrow gap in r²SCAN+rVV10 of a compound of Sb, Te, Hg or Tl can be too wide as well as too narrow."], "caution": "Some of these results are doubtful; see the notes after them.", "structure": {"cell": {"a": 7.335, "b": 4.35, "c": 9.362, "beta": 108.84}, "sites": [["Ba", "2e", 0.1893, 0.25, 0.3709], ["Ba", "2e", 0.201, 0.25, 0.9654], ["Zn", "2e", 0.5541, 0.25, 0.7582], ["Sb", "2e", 0.6644, 0.25, 0.3005], ["N", "2e", 0.8281, 0.25, 0.831]], "relaxed_in": "r²SCAN+rVV10", "before_relaxation": {"source": "a calculated one from the Alexandria database", "space_group": "P2_1/m", "cell": {"a": 7.428, "b": 4.409, "c": 9.537, "beta": 108.89}, "sites": [["Ba", "2e", 0.1918, 0.25, 0.3718], ["Ba", "2e", 0.2016, 0.25, 0.9653], ["Zn", "2e", 0.5541, 0.25, 0.759], ["Sb", "2e", 0.6665, 0.25, 0.3006], ["N", "2e", 0.8288, 0.25, 0.8309]]}}, "values": {"formation_energy_eV_per_atom": -0.926, "energy_above_hull_meV_per_atom": 0, "cohesive_energy_eV_per_atom": 3.67, "band_gap_eV": 0.61, "gap_is_direct": false, "least_direct_gap_eV": 0.78, "density_g_per_cm3": 5.59, "volume_Å3_per_atom": 28.27, "magnetic_order": "none", "formation_energy_with_spin_orbit_eV_per_atom": -0.927, "band_gap_with_spin_orbit_eV": 0.59, "least_direct_gap_with_spin_orbit_eV": 0.76, "dimensions_of_bonding": 3, "is_polar": false, "nearest_neighbours_Å": {"Zn–N": 1.9, "Ba–N": 2.62, "Zn–Sb": 2.65}, "neighbours": {"Ba1": "2 N at 2.86 Å (99° apart), 3 Zn (2 at 3.35 and 1 at 3.75 Å) and 4 Sb (2 at 3.64, 1 at 3.69 and 1 at 3.75 Å)", "Ba2": "3 N (1 at 2.62 and 2 at 2.94 Å), 3 Zn (2 at 3.41 and 1 at 3.70 Å), 3 Sb (2 at 3.67 and 1 at 3.81 Å) and 3 Ba (1 at 3.82 and 2 at 3.88 Å)", "Zn": "1 N at 1.90 Å, 2 Sb at 2.65 Å and 4 Ba (2 at 3.35 and 2 at 3.41 Å)", "Sb": "2 Zn at 2.65 Å (110° apart) and 7 Ba at 3.64 to 3.81 Å", "N": "1 Zn at 1.90 Å and 5 Ba (1 at 2.62, 2 at 2.86 and 2 at 2.94 Å) [NZnBa₅ octahedron, uneven bonds, angles 82 to 99°]"}, "lowest_mixture_of_other_formulas": [{"formula": "Ba5Sb4", "space_group": "Cmce", "share_of_atoms": 0.388, "formation_energy_eV_per_atom": -1.316, "structure_is_from": "the Materials Project"}, {"formula": "BaN2", "space_group": "C2/c", "share_of_atoms": 0.259, "formation_energy_eV_per_atom": -0.758, "structure_is_from": "the Materials Project"}, {"formula": "BaZn13", "space_group": "Fm-3c", "share_of_atoms": 0.215, "formation_energy_eV_per_atom": -0.219, "structure_is_from": "the Materials Project"}, {"formula": "Ba3SbN", "space_group": "P6_3/mmc", "share_of_atoms": 0.139, "formation_energy_eV_per_atom": -1.132, "structure_is_from": "the Materials Project"}], "energy_above_that_mixture_meV_per_atom": -16}, "notes_on_the_results": {"notes": ["With a gap as narrow as this crystal's, r²SCAN+rVV10 can put the wrong valley lowest, as it does in Ge.", "Through its 2 N, Ba1 shares an edge with 1 Ba, and corners with 6 Ba (Ba–N–Ba 98 to 173°). Through its 3 N, Ba2 shares edges with 3 Ba, and corners with 6 Ba (Ba–N–Ba 95 to 173°). That count leaves out Zn and Sb.", "The relaxed crystal is itself among the listed phases, one from Alexandria.", "No moments survive from a start with parallel spins.", "The band gap is indirect, from Γ to a point near k = (0.38, 0.48, −0.33). The least direct gap lies at Γ. Here k is in the reciprocal axes of the conventional cell."]}, "run_times": {"relaxation_and_ground_state": ["The learned potential PET-MAD, first guess at the structure, which DFT may not use (10 atoms): 14 s on 4 vCPUs (AMD EPYC).", "r²SCAN+rVV10 single point, 2 runs (10 atoms): 12 s (50 k-points) and 20 s (36 k-points, spin-polarised) on 4 vCPUs (AMD EPYC).", "r²SCAN+rVV10 single point, 2 runs (10 atoms): 6 s (140 k-points) and 11 s (192 k-points) on 16 vCPUs (AMD EPYC).", "r²SCAN+rVV10 relaxation (10 atoms, 72 k-points, 5 steps): 12 s on 16 vCPUs (AMD EPYC).", "r²SCAN+rVV10 single point with band energies, 2 runs (10 atoms, 96 k-points): 9 s (bands at 31 k-points) and 11 s (bands at 119 k-points) on 16 vCPUs (AMD EPYC).", "r²SCAN+rVV10+SOC single point with band energies (10 atoms, 50 k-points, bands at 13 k-points): 18 s on 16 vCPUs (AMD EPYC).", "Together these used 21 vCPU-minutes."]}}